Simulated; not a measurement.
{"formula": "Sc5RhCu4", "space_group": "P4/mmm", "property": "plasma frequency and Fermi velocity", "method": {"name": "r²SCAN", "program": "The DFT code and BoltzTraP2 26.3.1", "known_error": "In our tests on 28 metals, its plasma frequencies missed the measured ones by 13% in the median and were mostly too high, most of all in the magnets Fe and FeSn, at 1.7 and 2.6 times the measured."}, "notes": ["BoltzTraP2 interpolated the bands from 814 irreducible k-points. The sums over the Fermi surface are at 300 K, without spin–orbit coupling. The plasma frequency is Drude's, unscreened. All electrons are taken to have one mean free path λ, which isn't calculated. Correlations that make electrons heavier are left out."], "values": {"plasma_frequency_eV": 4.81, "rms_fermi_velocity_1e5_m_per_s": 4.91, "resistivity_times_mean_free_path_1e-16_ohm_m2": 10.9, "lowest_plasma_frequency_eV": 4.29, "highest_plasma_frequency_eV": 5.04, "resistivity_times_mean_free_path_along_best_axis_1e-16_ohm_m2": 9.77, "resistivity_times_mean_free_path_along_worst_axis_1e-16_ohm_m2": 14.4}, "structure": {"cell": {"a": 3.22, "c": 16.279}, "sites": [["Sc", "1a", 0, 0, 0], ["Sc", "2g", 0, 0, 0.2004], ["Sc", "2g", 0, 0, 0.4012], ["Rh", "1d", 0.5, 0.5, 0.5], ["Cu", "2h", 0.5, 0.5, 0.0987], ["Cu", "2h", 0.5, 0.5, 0.3008]], "relaxed_in": "r²SCAN", "starting_structure": "a calculated one from the Alexandria database"}, "ground_state": {"method": "r²SCAN", "program": "dft", "energy_above_hull_meV_per_atom": 5, "magnetic_order": "none"}, "notes_on_the_results": {"notes": ["The plasma frequency is 5.04 eV in the ab plane and 4.29 along c, with a root mean square of 4.81. On their own k-mesh, these sums have 0.62 states per eV and atom at the Fermi level.", "The resistivity times λ is 9.77 × 10⁻¹⁶ Ω m² in the ab plane and 14.4 along c, with a harmonic mean of 10.9."]}, "run_times": {"this_property": ["r²SCAN single point with band energies (10 atoms, 288 k-points, bands at 56 k-points): 13 s on 4 vCPUs (AMD EPYC).", "r²SCAN single point with band energies, 6 runs (10 atoms, 288 k-points): from 11 s (bands at 132 k-points) to 24 s (bands at 814 k-points) on 16 vCPUs (AMD EPYC), summing to 1.8 min.", "BoltzTraP2, band interpolation and Boltzmann transport, 4 runs (10 atoms, 10 bands): from 7 s (56 irreducible k-points) to 14 s (814 irreducible k-points) on 4 vCPUs (AMD EPYC), summing to 37 s.", "Together these used 33 vCPU-minutes."]}}